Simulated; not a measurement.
{"formula": "CaMoF5", "space_group": "P2_1/c", "property": "relaxed structure and formation energy", "method": {"name": "r²SCAN+U (U = 2.7 eV on Mo)", "program": "dft", "known_error": "On oxides and halides with a U in our tests, it missed measured formation enthalpies by 0.03 eV per atom and volumes by 1% on average. Its competing phases and elements may have used any of our builds. Put on one zero, their energies agreed within 0.13 meV per atom in nine of ten, but about one magnetic run in fifty ended in another state."}, "notes": ["The hull is built from a list of measured and predicted phases of these elements, in the same method. Most of those were relaxed by a learned potential and then loosely by DFT, which in a few left the potential's cell as it was.", "The energies of the metals with a U, and of O₂, F₂ and Cl₂, each have a shift that is fitted to measured formation enthalpies.", "In our tests on fluorides of Cr and Co, the method favoured the metal's higher valence by about 0.2 eV per metal atom, which bears on the energy above the hull.", "A label such as F1 counts that element's sites, in the structure's order.", "The formation energy is relative to fcc Ca, Mo's fitted energy and F₂'s fitted energy.", "The relaxed crystal is itself among the listed phases, one from the Materials Project.", "The gap in r²SCAN+U may be too narrow, but a U on Mo or W can also open a gap in a crystal that is really a metal.", "r²SCAN+U can choose the wrong magnetic order, or give one to a crystal that really has none."], "caution": "Some of these results are doubtful; see the notes after them.", "structure": {"cell": {"a": 5.531, "b": 10.665, "c": 7.755, "beta": 109.42}, "sites": [["Ca", "4e", 0.0313, 0.0172, 0.2538], ["Mo", "4e", 0.3914, 0.2452, 0.6015], ["F", "4e", 0.0907, 0.1167, 0.5547], ["F", "4e", 0.1436, 0.1058, -0.0009], ["F", "4e", 0.3019, 0.6413, 0.3561], ["F", "4e", 0.3636, 0.1803, 0.343], ["F", "4e", 0.3776, 0.5974, 0.7959]], "relaxed_in": "r²SCAN+U (U = 2.7 eV on Mo)", "before_relaxation": {"source": "a calculated one from the Alexandria database", "space_group": "P2_1/c", "cell": {"a": 5.709, "b": 10.734, "c": 7.952, "beta": 109.76}, "sites": [["Ca", "4e", 0.0278, 0.016, 0.2525], ["Mo", "4e", 0.3949, 0.2463, 0.6016], ["F", "4e", 0.1048, 0.1135, 0.5589], ["F", "4e", 0.1398, 0.1069, 0.0007], ["F", "4e", 0.307, 0.6345, 0.3553], ["F", "4e", 0.3594, 0.1843, 0.3416], ["F", "4e", 0.3629, 0.6008, 0.7988]]}}, "values": {"formation_energy_eV_per_atom": -3.385, "energy_above_hull_meV_per_atom": 37, "band_gap_eV": 3.98, "gap_is_direct": false, "least_direct_gap_eV": 4.02, "density_g_per_cm3": 3.56, "volume_Å3_per_atom": 15.41, "magnetic_order": "ferromagnetic", "kind_of_order_is_decided_in_this_method": false, "net_moment_μB_per_formula_unit": 3.0, "dimensions_of_bonding": 3, "is_polar": false, "nearest_neighbours_Å": {"Mo–F": 2.02, "Ca–F": 2.2}, "neighbours": {"Ca": "7 F at 2.20 to 2.48 Å", "Mo": "6 F (2 at 2.02, 2 at 2.08 and 2 at 2.09 Å) [MoF₆ octahedron, angles 79 to 100°]", "F1 and F2": "1 Mo at 2.08 to 2.09 Å and 2 Ca at 2.29 to 2.48 Å", "F3 and F5": "1 Mo at 2.02 Å and 1 Ca at 2.20 Å", "F4": "2 Mo at 2.08 and 2.09 Å (137° apart) and 1 Ca at 2.46 Å"}, "shortest_distances_of_other_pairs_Å": {"Ca–Mo": 3.65, "Ca–Ca": 3.85, "Mo–Mo": 3.88}, "lowest_mixture_of_other_formulas": [{"formula": "MoF3", "space_group": "R-3c", "share_of_atoms": 0.571, "formation_energy_eV_per_atom": -2.795, "structure_is_from": "the Materials Project"}, {"formula": "CaF2", "space_group": "Fm-3m", "share_of_atoms": 0.429, "formation_energy_eV_per_atom": -4.259, "structure_is_from": "the Materials Project"}], "energy_above_that_mixture_meV_per_atom": 37}, "notes_on_the_results": {"notes": ["DFT reaches this structure both by itself and after a learned potential has taken the relaxation's first steps. No distortion of lower symmetry was looked for, except any that an order of spins or orbitals brings, so the crystal may be unstable against one.", "Through its 7 F, Ca shares edges with 2 Ca and 2 Mo, and corners with 4 Mo. Through its 6 F, Mo shares edges with 2 Ca, and corners with 4 Ca and 2 Mo (Mo–F–Mo 137°).", "Another structure of this formula, one from the Materials Project in space group C2/c, lies 5 meV per atom below the crystal. That structure has a formation energy of −3.390 eV per atom and 15.9 Å³ per atom, and is listed with 14 atoms in its primitive cell. On its own mesh of k-points, that structure's gap is 4.2 eV in r²SCAN+U (a full calculation may find another magnetic order, and a gap that differs by about 1 eV).", "The magnetic order is undecided, since the lowest states are too close to rank with confidence.", "The gap depends on the order: in r²SCAN+U and on the same k-points, another state, with opposed spins and no net moment, has a gap that is 0.09 eV wider.", "Occupations of the d shells' natural orbitals, out of 1 for each spin, with U = 2.7 eV on Mo: Mo, majority 0.98 × 3, 0.24, 0.21 and minority 0.21, 0.18, 0.10, 0.08 × 2.", "The band gap is indirect, from the zone-boundary point k = (0.5, 0, 0) to Γ. Both edges of the gap belong to the majority spin. The least direct gap within one spin lies at Γ. Here k is in the reciprocal axes of the conventional cell."]}, "run_times": {"relaxation_and_ground_state": ["The learned potential PET-MAD, first guess at the structure, which DFT may not use (28 atoms): 20 s on 4 vCPUs (AMD EPYC).", "r²SCAN+U single point, 26 runs (spin-polarised): from 9 s (28 atoms, 24 k-points, light settings) to 64 s (28 atoms, 96 k-points) on 16 vCPUs, summing to 10 min.", "r²SCAN+U single point (28 atoms, 24 k-points, light settings): 15 s on 4 vCPUs (AMD EPYC).", "r²SCAN+U relaxation, 2 runs (28 atoms, spin-polarised): 16 s (12 k-points, 5 steps) and 21 s (24 k-points, 6 steps) on 16 vCPUs (AMD EPYC).", "r²SCAN+U single point with band energies, 2 runs (28 atoms, 96 k-points, spin-polarised): 41 s (bands at 29 k-points) and 56 s (bands at 77 k-points) on 16 vCPUs (AMD EPYC).", "Together these used 3.4 vCPU-hours."]}}